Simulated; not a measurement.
{"series": "Ions by the loss of PH3 from Ga(PH3)X2, in the gas", "what_changes": "the ligand X", "about": "These values are gathered from the members' own records, and the series may have further members that aren't given here. A pair of members is compared in the methods that have both. The methods disagree on it if two put it in opposite orders, each by more than any stated margin, and it's otherwise too close to tell if one is within that margin. Signs are counted likewise. A percentage is null where the mean size is within the margin. Agreement between methods doesn't show that they're right.", "quantities": [{"quantity": "the threshold at 0 K of dissociative ionisation, in eV", "methods_and_checks": ["A threshold is the least energy that an electron has to bring for the parts at rest, with no barrier or resonance calculated, and a negative one means that the step gives out energy. Single points in PySCF, in a triple-zeta basis with diffuse functions (quadruple zeta for CCSD(T)), on ωB97X-D3(BJ) structures, with a shared spin–orbit shift and, unless the value is vertical, zero-point energy. A member may never have been made. Each ion has the lowest form that any start reached. Other isomers weren't searched for, and may lie lower. The check that follows covers only the members that are marked as within it. On 16 measured thresholds of dissociative ionisation (of halomethanes, three hydrides and three carbonyls), ωB97M-V is off by a mean of 0.25 eV (2.1%), which passes the limit of 3% that was set beforehand, as do its trends."], "members": [{"member": "e⁻ + GaH2(PH3) → GaH2⁺ + PH3 + 2 e⁻ (X = H)", "ωB97M-V": 7.35, "PBE0-D3(BJ)": 7.6, "r²SCAN-D4": 7.76, "B2GP-PLYP-D3(BJ)": 7.45, "CCSD(T)": 7.45}, {"member": "e⁻ + GaMe2(PH3) → GaMe2⁺ + PH3 + 2 e⁻ (X = Me)", "ωB97M-V": 6.1, "PBE0-D3(BJ)": 6.27, "r²SCAN-D4": 6.4, "B2GP-PLYP-D3(BJ)": 6.19, "CCSD(T)": 6.24}, {"member": "e⁻ + GaCl2(PH3) → GaCl2⁺ + PH3 + 2 e⁻ (X = Cl)", "ωB97M-V": 8.53, "PBE0-D3(BJ)": 8.69, "r²SCAN-D4": 8.79, "B2GP-PLYP-D3(BJ)": 8.61, "CCSD(T)": 8.55}], "agreement": {"margin": 0.05, "all methods": {"on_each_member's_sign": {"agree": 3, "disagree": 0}, "on_each_pair's_order": {"agree": 3, "disagree": 0}}, "PBE0-D3(BJ) against ωB97M-V": {"on_each_member's_sign": {"agree": 3, "disagree": 0}, "on_each_pair's_order": {"agree": 3, "disagree": 0}, "mean_difference": 0.193, "mean_absolute_difference_as_percent_of_the_mean_size": 2.6, "mean_absolute_difference_in_changes_between_members_as_percent_of_their_mean_size": 3.7}, "r²SCAN-D4 against ωB97M-V": {"on_each_member's_sign": {"agree": 3, "disagree": 0}, "on_each_pair's_order": {"agree": 3, "disagree": 0}, "mean_difference": 0.323, "mean_absolute_difference_as_percent_of_the_mean_size": 4.4, "mean_absolute_difference_in_changes_between_members_as_percent_of_their_mean_size": 6.2}, "B2GP-PLYP-D3(BJ) against ωB97M-V": {"on_each_member's_sign": {"agree": 3, "disagree": 0}, "on_each_pair's_order": {"agree": 3, "disagree": 0}, "mean_difference": 0.09, "mean_absolute_difference_as_percent_of_the_mean_size": 1.2, "mean_absolute_difference_in_changes_between_members_as_percent_of_their_mean_size": 0.8}, "CCSD(T) against ωB97M-V": {"on_each_member's_sign": {"agree": 3, "disagree": 0}, "on_each_pair's_order": {"agree": 3, "disagree": 0}, "mean_difference": 0.0867, "mean_absolute_difference_as_percent_of_the_mean_size": 1.2, "mean_absolute_difference_in_changes_between_members_as_percent_of_their_mean_size": 4.9}}}, {"quantity": "the threshold at 0 K of dissociative attachment, with the electron on what remains, in eV", "methods_and_checks": ["A threshold is the least energy that an electron has to bring for the parts at rest, with no barrier or resonance calculated, and a negative one means that the step gives out energy. Single points in PySCF, in a triple-zeta basis with diffuse functions (quadruple zeta for CCSD(T)), on ωB97X-D3(BJ) structures, with a shared spin–orbit shift and, unless the value is vertical, zero-point energy. A member may never have been made. Each ion has the lowest form that any start reached. Other isomers weren't searched for, and may lie lower. Thresholds of attachment aren't checked against measurements."], "members": [{"member": "e⁻ + GaH2(PH3) → GaH2⁻ + PH3 (X = H)", "ωB97M-V": -0.79, "PBE0-D3(BJ)": -0.57, "r²SCAN-D4": -0.51, "B2GP-PLYP-D3(BJ)": -0.57, "CCSD(T)": -0.74}, {"member": "e⁻ + GaMe2(PH3) → GaMe2⁻ + PH3 (X = Me)", "ωB97M-V": -0.77, "PBE0-D3(BJ)": -0.52, "r²SCAN-D4": -0.49, "B2GP-PLYP-D3(BJ)": -0.62, "CCSD(T)": -0.77}, {"member": "e⁻ + GaCl2(PH3) → GaCl2⁻ + PH3 (X = Cl)", "ωB97M-V": -2.71, "PBE0-D3(BJ)": -2.47, "r²SCAN-D4": -2.43, "B2GP-PLYP-D3(BJ)": -2.53, "CCSD(T)": -2.66}], "agreement": {"margin": 0.05, "all methods": {"on_each_member's_sign": {"agree": 3, "disagree": 0}, "on_each_pair's_order": {"agree": 2, "disagree": 0, "too_close_to_tell": 1}}, "PBE0-D3(BJ) against ωB97M-V": {"on_each_member's_sign": {"agree": 3, "disagree": 0}, "on_each_pair's_order": {"agree": 2, "disagree": 0, "too_close_to_tell": 1}, "mean_difference": 0.237, "mean_absolute_difference_as_percent_of_the_mean_size": 16.6, "mean_absolute_difference_in_changes_between_members_as_percent_of_their_mean_size": 1.5}, "r²SCAN-D4 against ωB97M-V": {"on_each_member's_sign": {"agree": 3, "disagree": 0}, "on_each_pair's_order": {"agree": 2, "disagree": 0, "too_close_to_tell": 1}, "mean_difference": 0.28, "mean_absolute_difference_as_percent_of_the_mean_size": 19.7, "mean_absolute_difference_in_changes_between_members_as_percent_of_their_mean_size": 0.0}, "B2GP-PLYP-D3(BJ) against ωB97M-V": {"on_each_member's_sign": {"agree": 3, "disagree": 0}, "on_each_pair's_order": {"agree": 2, "disagree": 0, "too_close_to_tell": 1}, "mean_difference": 0.183, "mean_absolute_difference_as_percent_of_the_mean_size": 12.9, "mean_absolute_difference_in_changes_between_members_as_percent_of_their_mean_size": 3.6}, "CCSD(T) against ωB97M-V": {"on_each_member's_sign": {"agree": 3, "disagree": 0}, "on_each_pair's_order": {"agree": 2, "disagree": 0, "too_close_to_tell": 1}, "mean_difference": 0.0333, "mean_absolute_difference_as_percent_of_the_mean_size": 2.3, "mean_absolute_difference_in_changes_between_members_as_percent_of_their_mean_size": 2.6}}}]}